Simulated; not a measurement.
{"formula": "YHfCu4", "space_group": "P4/mmm", "property": "magnetic ground state among collinear orders", "method": {"name": "r²SCAN", "program": "dft", "known_error": "On metals with no moment on V to Ni or in an f shell in our tests, it told rightly whether a magnet has a net moment or is an antiferromagnet in 4 of 7, gave moments to 7 of 18 that have no magnetic order, and made weak magnets' moments several times too large. Its competing phases and elements may have used any of our builds. Put on one zero, their energies agreed within 0.13 meV per atom in nine of ten, but about one magnetic run in fifty ended in another state."}, "notes": ["The values leave out spin–orbit coupling."], "values": {"magnetic_order": "none", "kind_of_order_is_decided_in_this_method": true, "net_moment_μB_per_formula_unit": 0.0}, "structure": {"cell": {"a": 3.351, "c": 8.598}, "sites": [["Y", "1a", 0, 0, 0], ["Hf", "1d", 0.5, 0.5, 0.5], ["Cu", "2g", 0, 0, 0.336], ["Cu", "2h", 0.5, 0.5, 0.1949]], "relaxed_in": "r²SCAN", "starting_structure": "a calculated one from the Open Quantum Materials Database"}, "ground_state": {"method": "r²SCAN", "program": "dft", "energy_above_hull_meV_per_atom": 85}, "notes_on_the_results": {"notes": ["No lower state came from starting with parallel or opposed spins."]}}